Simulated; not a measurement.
{"formula": "MnSbS3", "space_group": "Pnma", "property": "dielectric response", "method": {"name": "PBEsol+U (U = 3.9 eV on Mn) perturbation theory, at 0 K", "program": "dft", "known_error": "In our tests of PBEsol on magnetic insulators, nearly all with a U, the electronic permittivity was typically 17% above the measured one (17 crystals, whose mean errors ran from 5 to 40%), and the static one typically 15% off, mostly too high, and at worst by about 43% (19, many measured at room temperature), but no tested crystal was made of layers or chains."}, "notes": ["HSE06, or a U, can also open a gap in a crystal that is really a metal, and an insulator's response then doesn't apply to it.", "The remaining notes are on the crystal's structure and ground state.", "r²SCAN+rVV10 can give a metal moments that are too large, or that the real one lacks, and can choose the wrong order."], "caution": "Some of these results are doubtful; see the notes after them.", "structure": {"cell": {"a": 8.684, "b": 3.737, "c": 12.821}, "sites": [["Mn", "4c", 0.1448, 0.25, 0.0432], ["Sb", "4c", 0.0223, 0.25, 0.6474], ["S", "4c", 0.1661, 0.25, 0.4785], ["S", "4c", 0.2878, 0.25, 0.2008], ["S", "4c", 0.5065, 0.25, 0.6076]], "relaxed_in": "r²SCAN+rVV10", "starting_structure": "a calculated one from the Alexandria database"}, "values": {"static_permittivity": null, "electronic_permittivity": null, "ionic_permittivity": null, "refractive_index": null, "principal_refractive_indices": null, "birefringence": null, "reflectance_below_the_gap": null, "electronic_polarisability_Å3_per_formula_unit": null, "static_permittivity_tensor": null, "electronic_permittivity_tensor": null, "born_charges_e": null, "infrared_active_frequencies_cm-1": null, "permittivity_that_each_adds": null, "other_optical_frequencies_cm-1": null, "highest_polar_longitudinal_frequency_cm-1": null}, "ground_state": {"method": "r²SCAN+rVV10", "program": "dft", "energy_above_hull_meV_per_atom": 6, "magnetic_order": "antiferromagnetic"}, "notes_on_the_results": {"notes": ["No permittivity is given. In r²SCAN+rVV10 the gap is under 0.3 eV, so the crystal was relaxed again in PBEsol+U, with a U of 3.9 eV on Mn. These results are for that crystal, and the structure that is given is the one from which it began. The new cell is 0.7% smaller. In PBEsol+U the crystal has no gap, so it screens a steady field completely.", "The crystal has no gap in r²SCAN+rVV10, and a separate run found one of 0.60 eV in HSE06. That gap is without spin–orbit coupling, which could narrow or close it.", "The remaining notes are on the crystal's structure and ground state.", "Against the structure on which the magnetic orders were first compared, the lowest one's relaxation strains the crystal by up to 1.2% and shifts atoms by up to 0.07 Å.", "The ground state's bands, in r²SCAN+rVV10, touch or overlap only slightly, and that functional can close a real gap."]}, "run_times": {"this_property": ["r²SCAN+U+rVV10 single point, 2 runs (40 atoms, 18 k-points, spin-polarised): 13 to 15 s each on 16 vCPUs (Intel Xeon).", "r²SCAN+U+rVV10 search for the lowest filling of the orbitals (40 atoms, 4 k-points, spin-polarised, light settings): 94 s on 4 vCPUs (Intel Xeon).", "r²SCAN+U+rVV10 relaxation, 2 runs (40 atoms, spin-polarised): 1.8 min (120 k-points, 2 steps) and 2.2 min (56 k-points, 8 steps) on 16 vCPUs (Intel Xeon).", "PBEsol+U single point, 2 runs (40 atoms, 18 k-points, spin-polarised): 12 to 15 s each on 16 vCPUs (Intel Xeon).", "PBEsol+U search for the lowest filling of the orbitals (40 atoms, 4 k-points, spin-polarised, light settings): 1.7 min on 4 vCPUs (Intel Xeon).", "PBEsol+U relaxation, 2 runs (40 atoms, spin-polarised): 69 s (120 k-points, 3 steps) and 77 s (56 k-points, 8 steps) on 16 vCPUs (Intel Xeon).", "PBEsol+U single point with band energies (40 atoms, 120 k-points, bands at 111 k-points, spin-polarised): 3.8 min on 16 vCPUs (Intel Xeon).", "Together these used 3.2 vCPU-hours."]}}